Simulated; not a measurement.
{"formula": "Cs2AgBiCl6", "space_group": "Fm-3m", "property": "refractive index and optical absorption", "method": {"name": "r²SCAN+rVV10 by independent particles, moved to HSE06's gap, without excitons, local fields, phonons or spin–orbit coupling", "program": "dft", "known_error": "In our tests on 54 crystals with direct gaps over 1.2 eV, it missed the refractive index measured below the gap by 3% on average, while Abbe numbers were about a quarter too high, and absorption near the edge was often only half the measured."}, "notes": ["The onsets share the error of HSE06's gap. In our tests on 56 compounds of Tl, Pb or Bi, HSE06 without spin–orbit coupling missed the measured gap by 0.5 eV on average, and was usually too wide.", "Coordinates of k are in the reciprocal axes of the conventional cell.", "The remaining notes are on the crystal's structure and ground state.", "r²SCAN+rVV10 puts Cu's and Ag's filled d levels too high, so such a compound's gap is typically 1 to 2 eV too narrow, and can close.", "With spin–orbit coupling a gap in r²SCAN+rVV10 is usually too narrow, so it needn't be nearer the real one than the gap without."], "caution": "Some of these results are doubtful; see the notes after them.", "structure": {"cell": {"a": 10.719}, "sites": [["Cs", "8c", 0.25, 0.25, 0.25], ["Ag", "4a", 0, 0, 0], ["Bi", "4b", 0.5, 0.5, 0.5], ["Cl", "24e", 0.2486, 0, 0]], "relaxed_in": "r²SCAN+rVV10", "starting_structure": "a measured one from the Crystallography Open Database"}, "values": {"refractive_index_at_long_wavelengths": 1.98, "electronic_permittivity": 3.91, "refractive_index_at_589_nm": 2.07, "abbe_number": 14, "onset_of_direct_absorption_at_1_per_μm_eV": 3.83, "onset_above_band_gap_eV": 1.08, "onset_of_direct_absorption_at_10_per_μm_eV": 3.83, "direct_absorption_at_589_nm_per_μm": 0, "efficiency_of_an_ideal_solar_cell_0.5_μm_thick_by_direct_absorption_percent": 0.1}, "measured": ["The measured optical gap is 2.77 eV, at an unstated temperature, taken here to be of the form with space group Fm-3m (Gray et al., Journal of Materials Chemistry C, 2019).", "Another published value of the optical gap is 2.5 eV, from a Tauc plot for an indirect gap, at an unstated temperature, by diffuse reflectance, on a single crystal, taken here to be of the form with space group Fm-3m (Choudhary et al., Scientific Reports, 2025).", "A measured optical gap includes the effect of vibrations, which usually narrow it, by as much as 1 eV in the widest gaps. The exciton's binding lowers it too, and only some calculations include that. It can lie above a calculated one where the gap is indirect or forbidden, or where it is read from a Tauc plot, which depends on the kind of transition that is assumed."], "ground_state": {"method": "r²SCAN+rVV10", "program": "dft", "energy_above_hull_meV_per_atom": 0, "magnetic_order": "none"}, "notes_on_the_results": {"notes": ["Every transition is moved up by 0.67 eV, which makes the least direct gap 3.83 eV, as in HSE06. The band gap in HSE06 is 2.76 eV, and without phonons nothing is absorbed between the two.", "The transition across r²SCAN+rVV10's least direct gap, at a point near k = (0.78, 0.44, 0.22), is allowed: its Kane energy 2|p|²/m is 2.05 eV, as a mean over polarisations.", "Up to 11 eV, the mean ε₂, smoothed, has 5 peaks, of which the lowest in energy and the most prominent are 3.7 at 4.0 eV, 6.5 at 4.6 eV, 2.7 at 8.2 eV and 3.5 at 9.6 eV.", "Sunlight (AM1.5G) offers 3.5 mA/cm² above the band gap of 2.76 eV, of which a film 500 nm thick on a mirror, with no reflection at its front, absorbs 0.1 by direct transitions. With only the radiative loss of a perfect absorber with that gap, a film's efficiency would be 0.1%. With so indirect a gap a real film also absorbs with a phonon's help, as silicon does, and could be far more efficient.", "Spin–orbit coupling, which is left out, narrows the least direct gap by 1.07 eV, and may move the onsets by as much. A solar cell's efficiency could be far from this one."]}, "run_times": {"this_property": ["HSE06 single point with band energies (10 atoms, 3×3×3 k-mesh, bands at 4 k-points): 15 s on 16 vCPUs (Intel Xeon).", "r²SCAN+rVV10 single point with independent-particle optics, 2 runs (10 atoms, 4×4×4 k-mesh): 17 s (1 k-point for the optics, 23 empty bands) and 2.0 min (54 empty bands) on 4 vCPUs (AMD EPYC).", "Together these used 13 vCPU-minutes."]}}